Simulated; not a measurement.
{"material": "amorphous Y₀.₇Hf₀.₃O₁.₆₅ on GaN", "family": "amorphous insulators on GaN and silicon carbide", "design": {"channel": "GaN", "host": "Y", "guest": "Hf", "share": 0.3, "nitrogen": 0}, "what": "one periodic stack of amorphous Y₀.₇Hf₀.₃O₁.₆₅ and GaN(0001), with two interfaces", "formula": "Ga120Hf12Y28H18N120O75", "method": "Quenched from the melt with the learned potential PET-MAD, and partly relaxed in r²SCAN with the channel's inner planes held. The barriers use this stack's line-up, HSE06 edges for the channel, and dielectric-dependent PBE0 edges for the vibrating glass. The channel is two mirrored halves, whose backs are capped with hydrogen and face each other across a gap.", "check_against_measurements": {"summary": "Barriers for holes were compared with 18 photoemission values from three groups, mostly of simple oxides on GaN. A change of insulator within one group's values was 0.63 eV off, against 1.03 eV for predicting no change, but among the metal oxides alone it was hardly better than predicting no change. Barriers for electrons failed the same check (1.6 eV off, no better than no change), and oxynitrides, the interface's own dipole and the other properties are unchecked.", "properties": {"barrier for holes": {"bar": "missed, with an error in a change of 0.63 eV, where 0.5 was allowed and predicting no change gives 1.03", "least_change_taken_as_resolved": "0.65 eV"}}, "failed": {"barrier for electrons": "an error in a change of 1.63 eV, against a bar of 0.50 and 1.60 for predicting no change"}}, "known_limit": "Against 12 measured cases on GaN and SiC, ten of this method's conduction edges were within about 0.8 eV, as often high as low. MgO's was about 3 eV too low, and that of an oxide of Al and Ti 1.5 eV too high. So a change in the barrier for electrons between insulators was no better than predicting none.", "caveats": ["By our own rule, a cell is partly crystallised if its cations' strongest Bragg peak is over half a perfect crystal's. Glassy ones have 0.15 to 0.4 of it, and some lie between.", "The hybrid's gaps of these glasses can miss those of real films by about 2 eV either way. Silica's is 9.9 eV against a measured 8.9 (Afanas'ev and Stesmans, 2000), and MgO's barriers on GaN are 2.3 eV for holes and 0.1 for electrons, against a measured 1.2 and 2.8 (Supardan and colleagues, 2019)."], "quench_ps": 13.8, "partly_crystallised": false, "strongest_bragg_peak_of_the_cations": 0.25, "barriers_ev": {"electrons": 1.896, "holes": 0.842}, "r2scan_gap_at_one_k_point_ev": 2.302, "largest_force_left_ev_angstrom": 0.149, "structure_from_learned_potential": {"lattice_angstrom": [[9.567, 5.524, 0.0], [-9.567, 5.524, 0.0], [0.0, 0.0, 46.206]], "sites_fractional": [["Ga", 0.0007, 0.5009, 0.6068], ["Ga", 0.1641, 0.8293, 0.6075], ["Ga", 0.9965, 0.0029, 0.6073], ["Ga", 0.1636, 0.3343, 0.6084], ["Ga", 0.3322, 0.6661, 0.6082], ["Ga", 0.3286, 0.1646, 0.6075], ["Ga", 0.4999, 0.4986, 0.6081], ["Ga", 0.6665, 0.8337, 0.6093], ["Ga", 0.4969, 0.997, 0.6085], ["Ga", 0.6583, 0.3273, 0.6059], ["Ga", 0.8356, 0.6685, 0.5982], ["Ga", 0.8279, 0.1658, 0.6084], ["N", 0.1654, 0.6646, 0.5927], ["N", 0.331, 0.9982, 0.5938], ["N", 0.1644, 0.1685, 0.5935], ["N", 0.3334, 0.499, 0.5941], ["N", 0.4999, 0.8313, 0.5943], ["N", 0.4954, 0.3318, 0.593], ["N", 0.6661, 0.6672, 0.5936], ["N", 0.8286, 0.0001, 0.5939], ["N", 0.6628, 0.1631, 0.5929], ["N", 0.8305, 0.4975, 0.5934], ["N", 0.9996, 0.8375, 0.592], ["N", 0.9962, 0.3312, 0.5937], ["Ga", 0.1671, 0.6666, 0.551], ["Ga", 0.3338, 0.0002, 0.5516], ["Ga", 0.1668, 0.1676, 0.5514], ["Ga", 0.3328, 0.4997, 0.5517], ["Ga", 0.4998, 0.8332, 0.5518], ["Ga", 0.4988, 0.3329, 0.551], ["Ga", 0.6641, 0.667, 0.5504], ["Ga", 0.8325, 0.0001, 0.5516], ["Ga", 0.6662, 0.1651, 0.5511], ["Ga", 0.8332, 0.4975, 0.55], ["Ga", 0.0026, 0.8365, 0.5499], ["Ga", 0.9996, 0.3322, 0.5514], ["N", 0.0, 0.5, 0.5372], ["N", 0.1667, 0.8333, 0.5372], ["N", 0.0, 0.0, 0.5372], ["N", 0.1667, 0.3333, 0.5372], ["N", 0.3333, 0.6667, 0.5372], ["N", 0.3333, 0.1667, 0.5372], ["N", 0.5, 0.5, 0.5372], ["N", 0.6667, 0.8333, 0.5372], ["N", 0.5, 0.0, 0.5372], ["N", 0.6667, 0.3333, 0.5372], ["N", 0.8333, 0.6667, 0.5372], ["N", 0.8333, 0.1667, 0.5372], ["Ga", 0.0, 0.5, 0.4948], ["Ga", 0.1667, 0.8333, 0.4948], ["Ga", 0.0, 0.0, 0.4948], ["Ga", 0.1667, 0.3333, 0.4948], ["Ga", 0.3333, 0.6667, 0.4948], ["Ga", 0.3333, 0.1667, 0.4948], ["Ga", 0.5, 0.5, 0.4948], ["Ga", 0.6667, 0.8333, 0.4948], ["Ga", 0.5, 0.0, 0.4948], ["Ga", 0.6667, 0.3333, 0.4948], ["Ga", 0.8333, 0.6667, 0.4948], ["Ga", 0.8333, 0.1667, 0.4948], ["N", 0.1667, 0.6667, 0.481], ["N", 0.3333, 1.0, 0.481], ["N", 0.1667, 0.1667, 0.481], ["N", 0.3333, 0.5, 0.481], ["N", 0.5, 0.8333, 0.481], ["N", 0.5, 0.3333, 0.481], ["N", 0.6667, 0.6667, 0.481], ["N", 0.8333, 1.0, 0.481], ["N", 0.6667, 0.1667, 0.481], ["N", 0.8333, 0.5, 0.481], ["N", 0.0, 0.8333, 0.481], ["N", 1.0, 0.3333, 0.481], ["Ga", 0.1667, 0.6667, 0.4386], ["Ga", 0.3333, 1.0, 0.4386], ["Ga", 0.1667, 0.1667, 0.4386], ["Ga", 0.3333, 0.5, 0.4386], ["Ga", 0.5, 0.8333, 0.4386], ["Ga", 0.5, 0.3333, 0.4386], ["Ga", 0.6667, 0.6667, 0.4386], ["Ga", 0.8333, 1.0, 0.4386], ["Ga", 0.6667, 0.1667, 0.4386], ["Ga", 0.8333, 0.5, 0.4386], ["Ga", 0.0, 0.8333, 0.4386], ["Ga", 1.0, 0.3333, 0.4386], ["N", 0.0, 0.5, 0.4248], ["N", 0.1667, 0.8333, 0.4248], ["N", 0.0, 0.0, 0.4248], ["N", 0.1667, 0.3333, 0.4248], ["N", 0.3333, 0.6667, 0.4248], ["N", 0.3333, 0.1667, 0.4248], ["N", 0.5, 0.5, 0.4248], ["N", 0.6667, 0.8333, 0.4248], ["N", 0.5, 0.0, 0.4248], ["N", 0.6667, 0.3333, 0.4248], ["N", 0.8333, 0.6667, 0.4248], ["N", 0.8333, 0.1667, 0.4248], ["Ga", 0.0, 0.5, 0.3824], ["Ga", 0.1667, 0.8333, 0.3824], ["Ga", 0.0, 0.0, 0.3824], ["Ga", 0.1667, 0.3333, 0.3824], ["Ga", 0.3333, 0.6667, 0.3824], ["Ga", 0.3333, 0.1667, 0.3824], ["Ga", 0.5, 0.5, 0.3824], ["Ga", 0.6667, 0.8333, 0.3824], ["Ga", 0.5, 0.0, 0.3824], ["Ga", 0.6667, 0.3333, 0.3824], ["Ga", 0.8333, 0.6667, 0.3824], ["Ga", 0.8333, 0.1667, 0.3824], ["N", 0.1667, 0.6667, 0.3685], ["N", 0.3333, 1.0, 0.3685], ["N", 0.1667, 0.1667, 0.3685], ["N", 0.3333, 0.5, 0.3685], ["N", 0.5, 0.8333, 0.3685], ["N", 0.5, 0.3333, 0.3685], ["N", 0.6667, 0.6667, 0.3685], ["N", 0.8333, 1.0, 0.3685], ["N", 0.6667, 0.1667, 0.3685], ["N", 0.8333, 0.5, 0.3685], ["N", 0.0, 0.8333, 0.3685], ["N", 1.0, 0.3333, 0.3685], ["H", 0.3333, 1.0, 0.3465], ["H", 0.1667, 0.1667, 0.3465], ["H", 0.3333, 0.5, 0.3465], ["H", 0.5, 0.8333, 0.3465], ["H", 0.6667, 0.6667, 0.3465], ["H", 0.6667, 0.1667, 0.3465], ["H", 0.8333, 0.5, 0.3465], ["H", 0.0, 0.8333, 0.3465], ["H", 1.0, 0.3333, 0.3465], ["Ga", 0.0003, 0.5038, 0.9997], ["Ga", 0.1703, 0.8354, 0.9997], ["Ga", 0.0021, 0.0003, 0.0074], ["Ga", 0.1704, 0.3366, 0.9996], ["Ga", 0.3374, 0.669, 0.0004], ["Ga", 0.3388, 0.1687, 0.9997], ["Ga", 0.501, 0.4988, 0.0004], ["Ga", 0.6684, 0.8352, 0.001], ["Ga", 0.5053, 0.0032, 0.0002], ["Ga", 0.6703, 0.3357, 0.0002], ["Ga", 0.8316, 0.6693, 0.997], ["Ga", 0.8354, 0.1705, 0.0001], ["N", 0.1685, 0.6678, 0.0137], ["N", 0.3362, 0.002, 0.0136], ["N", 0.1702, 0.1687, 0.0135], ["N", 0.3351, 0.5014, 0.0143], ["N", 0.5022, 0.8361, 0.0145], ["N", 0.503, 0.334, 0.0144], ["N", 0.6673, 0.668, 0.0136], ["N", 0.8363, 0.0034, 0.0143], ["N", 0.6694, 0.1684, 0.0146], ["N", 0.8352, 0.5053, 0.0134], ["N", 0.0022, 0.8333, 0.0138], ["N", 0.0032, 0.3366, 0.0132], ["Ga", 0.1669, 0.6664, 0.056], ["Ga", 0.334, 0.0003, 0.0559], ["Ga", 0.1691, 0.1688, 0.0568], ["Ga", 0.334, 0.5007, 0.0562], ["Ga", 0.4998, 0.8336, 0.0564], ["Ga", 0.501, 0.3337, 0.0562], ["Ga", 0.6671, 0.6665, 0.0558], ["Ga", 0.8321, 0.0005, 0.0571], ["Ga", 0.6666, 0.1669, 0.0564], ["Ga", 0.8336, 0.5009, 0.0557], ["Ga", 0.9999, 0.8308, 0.0566], ["Ga", 0.0006, 0.3342, 0.0558], ["N", 0.0, 0.5, 0.0701], ["N", 0.1667, 0.8333, 0.0701], ["N", 0.0, 0.0, 0.0701], ["N", 0.1667, 0.3333, 0.0701], ["N", 0.3333, 0.6667, 0.0701], ["N", 0.3333, 0.1667, 0.0701], ["N", 0.5, 0.5, 0.0701], ["N", 0.6667, 0.8333, 0.0701], ["N", 0.5, 0.0, 0.0701], ["N", 0.6667, 0.3333, 0.0701], ["N", 0.8333, 0.6667, 0.0701], ["N", 0.8333, 0.1667, 0.0701], ["Ga", 0.0, 0.5, 0.1124], ["Ga", 0.1667, 0.8333, 0.1124], ["Ga", 0.0, 0.0, 0.1124], ["Ga", 0.1667, 0.3333, 0.1124], ["Ga", 0.3333, 0.6667, 0.1124], ["Ga", 0.3333, 0.1667, 0.1124], ["Ga", 0.5, 0.5, 0.1124], ["Ga", 0.6667, 0.8333, 0.1124], ["Ga", 0.5, 0.0, 0.1124], ["Ga", 0.6667, 0.3333, 0.1124], ["Ga", 0.8333, 0.6667, 0.1124], ["Ga", 0.8333, 0.1667, 0.1124], ["N", 0.1667, 0.6667, 0.1263], ["N", 0.3333, 1.0, 0.1263], ["N", 0.1667, 0.1667, 0.1263], ["N", 0.3333, 0.5, 0.1263], ["N", 0.5, 0.8333, 0.1263], ["N", 0.5, 0.3333, 0.1263], ["N", 0.6667, 0.6667, 0.1263], ["N", 0.8333, 1.0, 0.1263], ["N", 0.6667, 0.1667, 0.1263], ["N", 0.8333, 0.5, 0.1263], ["N", 0.0, 0.8333, 0.1263], ["N", 1.0, 0.3333, 0.1263], ["Ga", 0.1667, 0.6667, 0.1686], ["Ga", 0.3333, 1.0, 0.1686], ["Ga", 0.1667, 0.1667, 0.1686], ["Ga", 0.3333, 0.5, 0.1686], ["Ga", 0.5, 0.8333, 0.1686], ["Ga", 0.5, 0.3333, 0.1686], ["Ga", 0.6667, 0.6667, 0.1686], ["Ga", 0.8333, 1.0, 0.1686], ["Ga", 0.6667, 0.1667, 0.1686], ["Ga", 0.8333, 0.5, 0.1686], ["Ga", 0.0, 0.8333, 0.1686], ["Ga", 1.0, 0.3333, 0.1686], ["N", 0.0, 0.5, 0.1825], ["N", 0.1667, 0.8333, 0.1825], ["N", 0.0, 0.0, 0.1825], ["N", 0.1667, 0.3333, 0.1825], ["N", 0.3333, 0.6667, 0.1825], ["N", 0.3333, 0.1667, 0.1825], ["N", 0.5, 0.5, 0.1825], ["N", 0.6667, 0.8333, 0.1825], ["N", 0.5, 0.0, 0.1825], ["N", 0.6667, 0.3333, 0.1825], ["N", 0.8333, 0.6667, 0.1825], ["N", 0.8333, 0.1667, 0.1825], ["Ga", 0.0, 0.5, 0.2248], ["Ga", 0.1667, 0.8333, 0.2248], ["Ga", 0.0, 0.0, 0.2248], ["Ga", 0.1667, 0.3333, 0.2248], ["Ga", 0.3333, 0.6667, 0.2248], ["Ga", 0.3333, 0.1667, 0.2248], ["Ga", 0.5, 0.5, 0.2248], ["Ga", 0.6667, 0.8333, 0.2248], ["Ga", 0.5, 0.0, 0.2248], ["Ga", 0.6667, 0.3333, 0.2248], ["Ga", 0.8333, 0.6667, 0.2248], ["Ga", 0.8333, 0.1667, 0.2248], ["N", 0.1667, 0.6667, 0.2387], ["N", 0.3333, 1.0, 0.2387], ["N", 0.1667, 0.1667, 0.2387], ["N", 0.3333, 0.5, 0.2387], ["N", 0.5, 0.8333, 0.2387], ["N", 0.5, 0.3333, 0.2387], ["N", 0.6667, 0.6667, 0.2387], ["N", 0.8333, 1.0, 0.2387], ["N", 0.6667, 0.1667, 0.2387], ["N", 0.8333, 0.5, 0.2387], ["N", 0.0, 0.8333, 0.2387], ["N", 1.0, 0.3333, 0.2387], ["H", 0.3333, 1.0, 0.2608], ["H", 0.1667, 0.1667, 0.2608], ["H", 0.3333, 0.5, 0.2608], ["H", 0.5, 0.8333, 0.2608], ["H", 0.6667, 0.6667, 0.2608], ["H", 0.6667, 0.1667, 0.2608], ["H", 0.8333, 0.5, 0.2608], ["H", 0.0, 0.8333, 0.2608], ["H", 1.0, 0.3333, 0.2608], ["O", 0.9661, 0.3416, 0.6977], ["O", 0.1131, 0.8899, 0.8102], ["Y", 0.709, 0.6613, 0.6724], ["O", 0.856, 0.8865, 0.8016], ["Y", 0.1736, 0.5042, 0.9322], ["O", 0.8111, 0.0287, 0.7077], ["O", 0.9904, 0.3315, 0.9133], ["Hf", 0.7377, 0.3622, 0.8141], ["O", 0.6499, 0.3047, 0.6452], ["O", 0.906, 0.443, 0.8419], ["Y", 0.5109, 0.1811, 0.9308], ["O", 0.6688, 0.8987, 0.8517], ["O", 0.0161, 0.8072, 0.8889], ["O", 0.2756, 0.4786, 0.6995], ["Y", 0.0103, 0.1808, 0.886], ["O", 0.6418, 0.6396, 0.893], ["O", 0.2265, 0.4123, 0.8036], ["O", 0.6736, 0.1885, 0.6997], ["O", 0.9944, 0.5022, 0.959], ["Hf", 0.369, 0.6554, 0.8059], ["Hf", 0.9623, 0.6446, 0.7103], ["O", 0.0243, 0.0212, 0.8589], ["O", 0.142, 0.3707, 0.8614], ["O", 0.8306, 0.9884, 0.9073], ["Y", 0.0684, 0.0834, 0.8138], ["O", 0.6193, 0.1576, 0.8141], ["Hf", 0.6866, 0.4902, 0.8804], ["O", 0.6742, 0.8543, 0.9615], ["O", 0.3024, 0.9956, 0.703], ["Y", 0.6252, 0.9487, 0.6776], ["O", 0.6874, 0.1665, 0.9124], ["Y", 0.6349, 0.4624, 0.7359], ["O", 0.1517, 0.6052, 0.8144], ["O", 0.9166, 0.6358, 0.7975], ["Y", 0.713, 0.0173, 0.811], ["O", 0.8261, 0.1685, 0.9604], ["Y", 0.4571, 0.8588, 0.8652], ["O", 0.2992, 0.1721, 0.8232], ["O", 0.159, 0.3455, 0.649], ["Y", 0.7091, 0.8565, 0.7423], ["O", 0.5255, 0.5034, 0.6475], ["O", 0.3573, 0.9922, 0.909], ["O", 0.8593, 0.4769, 0.7382], ["Y", 0.0334, 0.6971, 0.84], ["O", 0.3553, 0.651, 0.8522], ["Hf", 0.6984, 0.006, 0.933], ["O", 0.929, 0.792, 0.6943], ["O", 0.2785, 0.6562, 0.7627], ["Y", 0.7077, 0.6565, 0.8036], ["O", 0.6142, 0.3728, 0.8456], ["Y", 0.9914, 0.696, 0.9294], ["Y", 0.8175, 0.2198, 0.7361], ["Hf", 0.8378, 0.3396, 0.9339], ["O", 0.7369, 0.0409, 0.7641], ["O", 0.6756, 0.8212, 0.6494], ["O", 0.9041, 0.3516, 0.787], ["Y", 0.1246, 0.9564, 0.6721], ["O", 0.1783, 0.8314, 0.9601], ["O", 0.9874, 0.4803, 0.647], ["Hf", 0.3325, 0.326, 0.9344], ["O", 0.9317, 0.1738, 0.827], ["O", 0.4909, 0.4873, 0.9608], ["Y", 0.3216, 0.8512, 0.7334], ["O", 0.3212, 0.1641, 0.6476], ["O", 0.5047, 0.3524, 0.9054], ["O", 0.4995, 0.9928, 0.6484], ["O", 0.3138, 0.6535, 0.6473], ["O", 0.1655, 0.1606, 0.6979], ["Y", 0.0422, 0.5661, 0.7716], ["Y", 0.4015, 0.5832, 0.7363], ["O", 0.5417, 0.6955, 0.7762], ["Y", 0.202, 0.0051, 0.879], ["O", 0.8175, 0.1695, 0.649], ["O", 0.2859, 0.9016, 0.8519], ["O", 0.355, 0.5031, 0.9126], ["O", 0.1433, 0.6577, 0.7007], ["O", 0.6338, 0.4288, 0.7859], ["Hf", 0.047, 0.3856, 0.8254], ["O", 0.5145, 0.8438, 0.9134], ["Hf", 0.339, 0.8396, 0.936], ["O", 0.4747, 0.3031, 0.7051], ["Hf", 0.8128, 0.3418, 0.6702], ["O", 0.3598, 0.0247, 0.7622], ["O", 0.6016, 0.6236, 0.7129], ["Y", 0.3453, 0.3546, 0.6745], ["O", 0.5087, 0.0024, 0.9598], ["Y", 0.3655, 0.4759, 0.8658], ["O", 0.3507, 0.1859, 0.9599], ["O", 0.9935, 0.0139, 0.6465], ["Hf", 0.9936, 0.8382, 0.7738], ["Y", 0.5588, 0.6675, 0.9337], ["O", 0.0915, 0.044, 0.7646], ["O", 0.205, 0.1963, 0.903], ["Y", 0.365, 0.0121, 0.8094], ["Y", 0.8136, 0.8397, 0.871], ["O", 0.6814, 0.3239, 0.9609], ["O", 0.1897, 0.3398, 0.9599], ["O", 0.804, 0.6524, 0.8492], ["O", 0.493, 0.5541, 0.8246], ["Y", 0.4075, 0.3647, 0.7992], ["O", 0.4008, 0.3824, 0.7527], ["O", 0.0837, 0.7618, 0.7464], ["O", 0.8004, 0.7163, 0.7549], ["O", 0.3466, 0.6781, 0.9603], ["Y", 0.4779, 0.1475, 0.6749], ["Y", 0.2836, 0.1488, 0.7355], ["O", 0.7906, 0.5115, 0.6859], ["O", 0.1241, 0.8069, 0.6449], ["O", 0.1892, 0.6883, 0.9122], ["O", 0.4579, 0.8626, 0.8124], ["Y", 0.9867, 0.1611, 0.6772], ["Hf", 0.1653, 0.5279, 0.6724], ["O", 0.5054, 0.825, 0.7179], ["O", 0.8409, 0.6969, 0.9586], ["O", 0.8268, 0.4868, 0.9077]]}, "structure_after_r2scan": {"lattice_angstrom": [[9.567, 5.524, 0.0], [-9.567, 5.524, 0.0], [0.0, 0.0, 46.206]], "sites_fractional": [["Ga", 0.0009, 0.4995, 0.6067], ["Ga", 0.1648, 0.8286, 0.6074], ["Ga", 0.9971, 0.002, 0.6073], ["Ga", 0.1641, 0.3331, 0.6084], ["Ga", 0.3322, 0.665, 0.6081], ["Ga", 0.3292, 0.1635, 0.6076], ["Ga", 0.5001, 0.4972, 0.6081], ["Ga", 0.6667, 0.8325, 0.6094], ["Ga", 0.4979, 0.9962, 0.6086], ["Ga", 0.659, 0.326, 0.6059], ["Ga", 0.8366, 0.6679, 0.5985], ["Ga", 0.8286, 0.1647, 0.6084], ["N", 0.1654, 0.6634, 0.5926], ["N", 0.3322, 0.9977, 0.5938], ["N", 0.1651, 0.1677, 0.5935], ["N", 0.3338, 0.498, 0.5941], ["N", 0.5002, 0.8304, 0.5943], ["N", 0.4961, 0.3306, 0.593], ["N", 0.6665, 0.6662, 0.5936], ["N", 0.829, 0.9989, 0.5938], ["N", 0.6636, 0.1622, 0.5929], ["N", 0.8309, 0.4965, 0.5934], ["N", 0.0002, 0.8371, 0.592], ["N", 0.9969, 0.3303, 0.5936], ["Ga", 0.1671, 0.6665, 0.5511], ["Ga", 0.334, 0.0002, 0.5517], ["Ga", 0.167, 0.1676, 0.5515], ["Ga", 0.3328, 0.4995, 0.5518], ["Ga", 0.4999, 0.8332, 0.5519], ["Ga", 0.4988, 0.3327, 0.5512], ["Ga", 0.6642, 0.667, 0.5506], ["Ga", 0.8325, 0.0001, 0.5517], ["Ga", 0.6662, 0.1649, 0.5512], ["Ga", 0.8332, 0.4974, 0.5502], ["Ga", 0.0026, 0.8365, 0.55], ["Ga", 0.9997, 0.332, 0.5515], ["N", 0.0, 0.5, 0.5372], ["N", 0.1667, 0.8333, 0.5372], ["N", 0.0, 0.0, 0.5372], ["N", 0.1667, 0.3333, 0.5372], ["N", 0.3333, 0.6667, 0.5372], ["N", 0.3333, 0.1667, 0.5372], ["N", 0.5, 0.5, 0.5372], ["N", 0.6667, 0.8333, 0.5372], ["N", 0.5, 0.0, 0.5372], ["N", 0.6667, 0.3333, 0.5372], ["N", 0.8333, 0.6667, 0.5372], ["N", 0.8333, 0.1667, 0.5372], ["Ga", 0.0, 0.5, 0.4948], ["Ga", 0.1667, 0.8333, 0.4948], ["Ga", 0.0, 0.0, 0.4948], ["Ga", 0.1667, 0.3333, 0.4948], ["Ga", 0.3333, 0.6667, 0.4948], ["Ga", 0.3333, 0.1667, 0.4948], ["Ga", 0.5, 0.5, 0.4948], ["Ga", 0.6667, 0.8333, 0.4948], ["Ga", 0.5, 0.0, 0.4948], ["Ga", 0.6667, 0.3333, 0.4948], ["Ga", 0.8333, 0.6667, 0.4948], ["Ga", 0.8333, 0.1667, 0.4948], ["N", 0.1667, 0.6667, 0.481], ["N", 0.3333, 1.0, 0.481], ["N", 0.1667, 0.1667, 0.481], ["N", 0.3333, 0.5, 0.481], ["N", 0.5, 0.8333, 0.481], ["N", 0.5, 0.3333, 0.481], ["N", 0.6667, 0.6667, 0.481], ["N", 0.8333, 1.0, 0.481], ["N", 0.6667, 0.1667, 0.481], ["N", 0.8333, 0.5, 0.481], ["N", 0.0, 0.8333, 0.481], ["N", 1.0, 0.3333, 0.481], ["Ga", 0.1667, 0.6667, 0.4386], ["Ga", 0.3333, 1.0, 0.4386], ["Ga", 0.1667, 0.1667, 0.4386], ["Ga", 0.3333, 0.5, 0.4386], ["Ga", 0.5, 0.8333, 0.4386], ["Ga", 0.5, 0.3333, 0.4386], ["Ga", 0.6667, 0.6667, 0.4386], ["Ga", 0.8333, 1.0, 0.4386], ["Ga", 0.6667, 0.1667, 0.4386], ["Ga", 0.8333, 0.5, 0.4386], ["Ga", 0.0, 0.8333, 0.4386], ["Ga", 1.0, 0.3333, 0.4386], ["N", 0.0, 0.5, 0.4248], ["N", 0.1667, 0.8333, 0.4248], ["N", 0.0, 0.0, 0.4248], ["N", 0.1667, 0.3333, 0.4248], ["N", 0.3333, 0.6667, 0.4248], ["N", 0.3333, 0.1667, 0.4248], ["N", 0.5, 0.5, 0.4248], ["N", 0.6667, 0.8333, 0.4248], ["N", 0.5, 0.0, 0.4248], ["N", 0.6667, 0.3333, 0.4248], ["N", 0.8333, 0.6667, 0.4248], ["N", 0.8333, 0.1667, 0.4248], ["Ga", 0.0, 0.5, 0.3824], ["Ga", 0.1667, 0.8333, 0.3824], ["Ga", 0.0, 0.0, 0.3824], ["Ga", 0.1667, 0.3333, 0.3824], ["Ga", 0.3333, 0.6667, 0.3824], ["Ga", 0.3333, 0.1667, 0.3824], ["Ga", 0.5, 0.5, 0.3824], ["Ga", 0.6667, 0.8333, 0.3824], ["Ga", 0.5, 0.0, 0.3824], ["Ga", 0.6667, 0.3333, 0.3824], ["Ga", 0.8333, 0.6667, 0.3824], ["Ga", 0.8333, 0.1667, 0.3824], ["N", 0.1667, 0.6667, 0.3685], ["N", 0.3333, 1.0, 0.3685], ["N", 0.1667, 0.1667, 0.3685], ["N", 0.3333, 0.5, 0.3685], ["N", 0.5, 0.8333, 0.3685], ["N", 0.5, 0.3333, 0.3685], ["N", 0.6667, 0.6667, 0.3685], ["N", 0.8333, 1.0, 0.3685], ["N", 0.6667, 0.1667, 0.3685], ["N", 0.8333, 0.5, 0.3685], ["N", 0.0, 0.8333, 0.3685], ["N", 1.0, 0.3333, 0.3685], ["H", 0.3333, 1.0, 0.3465], ["H", 0.1667, 0.1667, 0.3465], ["H", 0.3333, 0.5, 0.3465], ["H", 0.5, 0.8333, 0.3465], ["H", 0.6667, 0.6667, 0.3465], ["H", 0.6667, 0.1667, 0.3465], ["H", 0.8333, 0.5, 0.3465], ["H", 0.0, 0.8333, 0.3465], ["H", 1.0, 0.3333, 0.3465], ["Ga", 0.9998, 0.5038, 0.9996], ["Ga", 0.1703, 0.8356, 0.9996], ["Ga", 0.0016, 0.0005, 0.0068], ["Ga", 0.1695, 0.3366, 0.9995], ["Ga", 0.3371, 0.6692, 0.0003], ["Ga", 0.3382, 0.1688, 0.9996], ["Ga", 0.5002, 0.4987, 0.0004], ["Ga", 0.6678, 0.8357, 0.0008], ["Ga", 0.5047, 0.0033, 0.0001], ["Ga", 0.6697, 0.3357, 0.9999], ["Ga", 0.8308, 0.6691, 0.997], ["Ga", 0.8347, 0.1707, 0.9998], ["N", 0.1682, 0.6678, 0.0137], ["N", 0.3361, 0.0023, 0.0136], ["N", 0.1698, 0.1688, 0.0135], ["N", 0.3344, 0.5015, 0.0143], ["N", 0.5021, 0.8364, 0.0145], ["N", 0.5026, 0.334, 0.0142], ["N", 0.6667, 0.6684, 0.0137], ["N", 0.836, 0.0039, 0.0141], ["N", 0.6692, 0.1686, 0.0145], ["N", 0.8347, 0.5051, 0.0134], ["N", 0.0019, 0.8335, 0.0137], ["N", 0.0024, 0.3365, 0.0132], ["Ga", 0.1668, 0.6663, 0.0558], ["Ga", 0.334, 0.0003, 0.0558], ["Ga", 0.169, 0.1689, 0.0566], ["Ga", 0.3339, 0.5007, 0.0561], ["Ga", 0.4998, 0.8337, 0.0563], ["Ga", 0.501, 0.3337, 0.0561], ["Ga", 0.6669, 0.6664, 0.0557], ["Ga", 0.832, 0.0006, 0.0569], ["Ga", 0.6665, 0.167, 0.0562], ["Ga", 0.8334, 0.5008, 0.0555], ["Ga", 0.9999, 0.8309, 0.0564], ["Ga", 0.0004, 0.3342, 0.0556], ["N", 0.0, 0.5, 0.0701], ["N", 0.1667, 0.8333, 0.0701], ["N", 0.0, 0.0, 0.0701], ["N", 0.1667, 0.3333, 0.0701], ["N", 0.3333, 0.6667, 0.0701], ["N", 0.3333, 0.1667, 0.0701], ["N", 0.5, 0.5, 0.0701], ["N", 0.6667, 0.8333, 0.0701], ["N", 0.5, 0.0, 0.0701], ["N", 0.6667, 0.3333, 0.0701], ["N", 0.8333, 0.6667, 0.0701], ["N", 0.8333, 0.1667, 0.0701], ["Ga", 0.0, 0.5, 0.1124], ["Ga", 0.1667, 0.8333, 0.1124], ["Ga", 0.0, 0.0, 0.1124], ["Ga", 0.1667, 0.3333, 0.1124], ["Ga", 0.3333, 0.6667, 0.1124], ["Ga", 0.3333, 0.1667, 0.1124], ["Ga", 0.5, 0.5, 0.1124], ["Ga", 0.6667, 0.8333, 0.1124], ["Ga", 0.5, 0.0, 0.1124], ["Ga", 0.6667, 0.3333, 0.1124], ["Ga", 0.8333, 0.6667, 0.1124], ["Ga", 0.8333, 0.1667, 0.1124], ["N", 0.1667, 0.6667, 0.1263], ["N", 0.3333, 1.0, 0.1263], ["N", 0.1667, 0.1667, 0.1263], ["N", 0.3333, 0.5, 0.1263], ["N", 0.5, 0.8333, 0.1263], ["N", 0.5, 0.3333, 0.1263], ["N", 0.6667, 0.6667, 0.1263], ["N", 0.8333, 1.0, 0.1263], ["N", 0.6667, 0.1667, 0.1263], ["N", 0.8333, 0.5, 0.1263], ["N", 0.0, 0.8333, 0.1263], ["N", 1.0, 0.3333, 0.1263], ["Ga", 0.1667, 0.6667, 0.1686], ["Ga", 0.3333, 1.0, 0.1686], ["Ga", 0.1667, 0.1667, 0.1686], ["Ga", 0.3333, 0.5, 0.1686], ["Ga", 0.5, 0.8333, 0.1686], ["Ga", 0.5, 0.3333, 0.1686], ["Ga", 0.6667, 0.6667, 0.1686], ["Ga", 0.8333, 1.0, 0.1686], ["Ga", 0.6667, 0.1667, 0.1686], ["Ga", 0.8333, 0.5, 0.1686], ["Ga", 0.0, 0.8333, 0.1686], ["Ga", 1.0, 0.3333, 0.1686], ["N", 0.0, 0.5, 0.1825], ["N", 0.1667, 0.8333, 0.1825], ["N", 0.0, 0.0, 0.1825], ["N", 0.1667, 0.3333, 0.1825], ["N", 0.3333, 0.6667, 0.1825], ["N", 0.3333, 0.1667, 0.1825], ["N", 0.5, 0.5, 0.1825], ["N", 0.6667, 0.8333, 0.1825], ["N", 0.5, 0.0, 0.1825], ["N", 0.6667, 0.3333, 0.1825], ["N", 0.8333, 0.6667, 0.1825], ["N", 0.8333, 0.1667, 0.1825], ["Ga", 0.0, 0.5, 0.2248], ["Ga", 0.1667, 0.8333, 0.2248], ["Ga", 0.0, 0.0, 0.2248], ["Ga", 0.1667, 0.3333, 0.2248], ["Ga", 0.3333, 0.6667, 0.2248], ["Ga", 0.3333, 0.1667, 0.2248], ["Ga", 0.5, 0.5, 0.2248], ["Ga", 0.6667, 0.8333, 0.2248], ["Ga", 0.5, 0.0, 0.2248], ["Ga", 0.6667, 0.3333, 0.2248], ["Ga", 0.8333, 0.6667, 0.2248], ["Ga", 0.8333, 0.1667, 0.2248], ["N", 0.1667, 0.6667, 0.2387], ["N", 0.3333, 1.0, 0.2387], ["N", 0.1667, 0.1667, 0.2387], ["N", 0.3333, 0.5, 0.2387], ["N", 0.5, 0.8333, 0.2387], ["N", 0.5, 0.3333, 0.2387], ["N", 0.6667, 0.6667, 0.2387], ["N", 0.8333, 1.0, 0.2387], ["N", 0.6667, 0.1667, 0.2387], ["N", 0.8333, 0.5, 0.2387], ["N", 0.0, 0.8333, 0.2387], ["N", 1.0, 0.3333, 0.2387], ["H", 0.3333, 1.0, 0.2608], ["H", 0.1667, 0.1667, 0.2608], ["H", 0.3333, 0.5, 0.2608], ["H", 0.5, 0.8333, 0.2608], ["H", 0.6667, 0.6667, 0.2608], ["H", 0.6667, 0.1667, 0.2608], ["H", 0.8333, 0.5, 0.2608], ["H", 0.0, 0.8333, 0.2608], ["H", 1.0, 0.3333, 0.2608], ["O", 0.9673, 0.3399, 0.6973], ["O", 0.1104, 0.8889, 0.8094], ["Y", 0.7074, 0.659, 0.6726], ["O", 0.8533, 0.8859, 0.8009], ["Y", 0.172, 0.5037, 0.9322], ["O", 0.8116, 0.0269, 0.7079], ["O", 0.9903, 0.334, 0.9124], ["Hf", 0.7391, 0.3662, 0.8142], ["O", 0.6513, 0.3029, 0.6451], ["O", 0.9095, 0.4457, 0.8419], ["Y", 0.51, 0.1814, 0.9307], ["O", 0.6704, 0.9077, 0.8523], ["O", 0.0129, 0.8078, 0.89], ["O", 0.2759, 0.4787, 0.6993], ["Y", 0.0119, 0.1842, 0.8846], ["O", 0.633, 0.6388, 0.8919], ["O", 0.228, 0.4227, 0.8019], ["O", 0.6744, 0.1853, 0.6994], ["O", 0.9936, 0.5011, 0.959], ["Hf", 0.3691, 0.6604, 0.8057], ["Hf", 0.9607, 0.6419, 0.7105], ["O", 0.0238, 0.02, 0.8587], ["O", 0.1512, 0.3747, 0.8606], ["O", 0.833, 0.9925, 0.9072], ["Y", 0.0652, 0.0789, 0.8134], ["O", 0.6195, 0.162, 0.8141], ["Hf", 0.6865, 0.4928, 0.8806], ["O", 0.6733, 0.8554, 0.9615], ["O", 0.3023, 0.9942, 0.7028], ["Y", 0.6268, 0.948, 0.678], ["O", 0.686, 0.1665, 0.9122], ["Y", 0.6337, 0.4627, 0.7363], ["O", 0.1529, 0.6108, 0.8146], ["O", 0.9132, 0.6328, 0.7975], ["Y", 0.713, 0.0241, 0.8113], ["O", 0.8265, 0.1694, 0.9601], ["Y", 0.4575, 0.8671, 0.8654], ["O", 0.2962, 0.1729, 0.8203], ["O", 0.1592, 0.3431, 0.649], ["Y", 0.7086, 0.8584, 0.7432], ["O", 0.5251, 0.5009, 0.6474], ["O", 0.3603, 0.9919, 0.9084], ["O", 0.8581, 0.4729, 0.7383], ["Y", 0.0341, 0.7, 0.8399], ["O", 0.3591, 0.6597, 0.852], ["Hf", 0.699, 0.0066, 0.9326], ["O", 0.9277, 0.7883, 0.6938], ["O", 0.2781, 0.659, 0.7624], ["Y", 0.7068, 0.6563, 0.8039], ["O", 0.6179, 0.3761, 0.846], ["Y", 0.9905, 0.6958, 0.9297], ["Y", 0.819, 0.2228, 0.7365], ["Hf", 0.8372, 0.3397, 0.9333], ["O", 0.7371, 0.0439, 0.7643], ["O", 0.6756, 0.8201, 0.6494], ["O", 0.9048, 0.3515, 0.7874], ["Y", 0.1246, 0.9536, 0.6724], ["O", 0.1786, 0.8326, 0.96], ["O", 0.986, 0.477, 0.6466], ["Hf", 0.3302, 0.325, 0.9344], ["O", 0.9356, 0.1771, 0.8275], ["O", 0.4895, 0.4871, 0.961], ["Y", 0.3205, 0.8495, 0.7333], ["O", 0.3222, 0.163, 0.6477], ["O", 0.5038, 0.3534, 0.9057], ["O", 0.5011, 0.9915, 0.6483], ["O", 0.3118, 0.6503, 0.647], ["O", 0.1665, 0.1591, 0.6978], ["Y", 0.0421, 0.5661, 0.7719], ["Y", 0.4003, 0.5833, 0.7364], ["O", 0.5393, 0.6936, 0.7762], ["Y", 0.1982, 0.0036, 0.8803], ["O", 0.8186, 0.1673, 0.6489], ["O", 0.281, 0.9031, 0.8517], ["O", 0.3535, 0.5031, 0.9133], ["O", 0.1409, 0.656, 0.7002], ["O", 0.631, 0.4292, 0.7861], ["Hf", 0.0506, 0.3896, 0.8254], ["O", 0.5147, 0.8443, 0.9133], ["Hf", 0.339, 0.8396, 0.9358], ["O", 0.4752, 0.3011, 0.7051], ["Hf", 0.8128, 0.3395, 0.6704], ["O", 0.3573, 0.0219, 0.7619], ["O", 0.5979, 0.6199, 0.7125], ["Y", 0.3462, 0.3535, 0.675], ["O", 0.5068, 0.0028, 0.9598], ["Y", 0.3756, 0.4895, 0.8665], ["O", 0.3483, 0.184, 0.9598], ["O", 0.9953, 0.0126, 0.6464], ["Hf", 0.9897, 0.8357, 0.7733], ["Y", 0.5572, 0.6674, 0.9338], ["O", 0.0868, 0.0395, 0.7634], ["O", 0.2008, 0.1933, 0.9038], ["Y", 0.3621, 0.0129, 0.8091], ["Y", 0.8116, 0.8423, 0.8711], ["O", 0.6809, 0.3242, 0.9607], ["O", 0.1868, 0.339, 0.96], ["O", 0.8043, 0.6554, 0.8496], ["O", 0.4944, 0.5562, 0.825], ["Y", 0.4037, 0.3689, 0.7987], ["O", 0.3985, 0.3817, 0.752], ["O", 0.0815, 0.7593, 0.7462], ["O", 0.7966, 0.7127, 0.7545], ["O", 0.3463, 0.6786, 0.9603], ["Y", 0.4784, 0.1459, 0.6751], ["Y", 0.2836, 0.1473, 0.7355], ["O", 0.7895, 0.5084, 0.6859], ["O", 0.1241, 0.8058, 0.6447], ["O", 0.1878, 0.6884, 0.9125], ["O", 0.4599, 0.8684, 0.8123], ["Y", 0.9868, 0.1581, 0.6776], ["Hf", 0.1642, 0.5252, 0.6724], ["O", 0.5061, 0.825, 0.7182], ["O", 0.8381, 0.6953, 0.9586], ["O", 0.8263, 0.4886, 0.9079]]}, "definitions": "The barrier for holes is the channel's valence edge less the insulator's, and that for electrons is the insulator's conduction edge less the channel's. By our own rule, the glass's valence edge passes over one filled level for every 20 anions, which in oxides usually puts it 0.2 to 0.7 eV under the highest, and with nitrogen can put it further. Its conduction edge passes over up to as many empty levels that are spread over fewer than ten atoms.", "run_times": ["r²SCAN and HSE06 on the channel's crystal (4 atoms): 11 s on 16 vCPUs (Intel Xeon).", "melt, quench and vibrations of the glass with PET-MAD, 6 runs (98 atoms): 1,055 to 2,148 s each on 4 vCPUs (AMD EPYC, Intel Xeon).", "r²SCAN relaxation of the glass in the DFT code, 6 runs (98 atoms): 150 to 453 s each on 16 vCPUs (AMD EPYC, Intel Xeon).", "levels of the glass in the DFT code, once with HSE06 and twice with dielectric-dependent PBE0, 6 runs (98 atoms): 297 to 705 s each on 16 vCPUs (AMD EPYC, Intel Xeon).", "melt and quench of the insulator on the channel with PET-MAD, 10 runs (283 atoms): 652 to 1,603 s each on 16 vCPUs (AMD EPYC, Intel Xeon).", "r²SCAN relaxation of the stack in the DFT code, 10 runs (373 atoms): 377 to 908 s each on 16 vCPUs (AMD EPYC, Intel Xeon)."]}